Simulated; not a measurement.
{"series": "A metal's adatom takes a ligand from the terrace and desorbs (the metal and its face: Ru on Ru(0001); the element that it takes: F; the atoms of that element that it already has: 0; the atoms of that element on the cell's terrace: 4)", "what_changes": "its other ligands, which are O atoms", "about": "These values are gathered from the members' own records, and the series may have further members that aren't given here. A pair of members is compared in the methods that have both. The methods disagree on it if two put it in opposite orders, each by more than any stated margin, and it's otherwise too close to tell if one is within that margin. Signs are counted likewise. A percentage is null where the mean size is within the margin. Agreement between methods doesn't show that they're right.", "quantities": [{"quantity": "the reaction energy of the ligand's uptake, to the lowest adsorbed product found, in eV", "methods_and_checks": ["Plane-wave PAW DFT on slabs in the DFT code, with no zero-point terms. A learned potential proposed the structures, r²SCAN+rVV10 converged them, and any other method is a single point on those. This sort of step hasn't been checked against measurements. In a related check of 14 measured bonds of H, O, Cl and I atoms to metals, r²SCAN+rVV10 overbound by a mean 12% (28% in the four with a halogen), where RPBE erred by 5%. RPBE has no dispersion term, so can put a state that dispersion binds, as it does a large adsorbed molecule, far too high. The methods' agreement is therefore also counted without it."], "members": [{"member": "1", "note": "Its own record lists a doubt.", "r²SCAN+rVV10": -0.57, "rev-vdW-DF2": -0.57, "RPBE": -0.58}, {"member": "2", "note": "Its own record lists a doubt. It counts from a form of the surface 0.13 eV below the prepared one.", "r²SCAN+rVV10": -0.16, "rev-vdW-DF2": -0.23, "RPBE": -0.4}, {"member": "3", "note": "Its own record lists a doubt. One of its adsorbed product's ligands still sits in a hollow of the terrace.", "r²SCAN+rVV10": 0.41, "rev-vdW-DF2": 0.32, "RPBE": 0.49}], "agreement": {"margin": 0.03, "all methods but RPBE": {"on_each_member's_sign": {"agree": 3, "disagree": 0}, "on_each_pair's_order": {"agree": 3, "disagree": 0}}, "all methods": {"on_each_member's_sign": {"agree": 3, "disagree": 0}, "on_each_pair's_order": {"agree": 3, "disagree": 0}}, "rev-vdW-DF2 against r²SCAN+rVV10": {"on_each_member's_sign": {"agree": 3, "disagree": 0}, "on_each_pair's_order": {"agree": 3, "disagree": 0}, "mean_difference": -0.0533, "mean_absolute_difference_as_percent_of_the_mean_size": 14.0, "mean_absolute_difference_in_changes_between_members_as_percent_of_their_mean_size": 9.2}, "RPBE against r²SCAN+rVV10": {"on_each_member's_sign": {"agree": 3, "disagree": 0}, "on_each_pair's_order": {"agree": 3, "disagree": 0}, "mean_difference": -0.0567, "mean_absolute_difference_as_percent_of_the_mean_size": 28.9, "mean_absolute_difference_in_changes_between_members_as_percent_of_their_mean_size": 32.7}}}, {"quantity": "the desorption energy of the lowest adsorbed product found, in eV", "methods_and_checks": ["Plane-wave PAW DFT on slabs in the DFT code, with no zero-point terms. A learned potential proposed the structures, r²SCAN+rVV10 converged them, and any other method is a single point on those. This sort of step hasn't been checked against measurements. In a related check of 14 measured bonds of H, O, Cl and I atoms to metals, r²SCAN+rVV10 overbound by a mean 12% (28% in the four with a halogen), where RPBE erred by 5%. RPBE has no dispersion term, so can put a state that dispersion binds, as it does a large adsorbed molecule, far too high. The methods' agreement is therefore also counted without it."], "members": [{"member": "1", "note": "Its own record lists a doubt.", "r²SCAN+rVV10": 5.2, "rev-vdW-DF2": 5.11, "RPBE": 3.76}, {"member": "2", "note": "Its own record lists a doubt.", "r²SCAN+rVV10": 4.97, "rev-vdW-DF2": 4.55, "RPBE": 3.07}, {"member": "3", "note": "Its own record lists a doubt. One of its adsorbed product's ligands still sits in a hollow of the terrace.", "r²SCAN+rVV10": 5.63, "rev-vdW-DF2": 5.04, "RPBE": 3.18}], "agreement": {"margin": 0.03, "all methods but RPBE": {"on_each_member's_sign": {"agree": 3, "disagree": 0}, "on_each_pair's_order": {"agree": 2, "disagree": 1}}, "all methods": {"on_each_member's_sign": {"agree": 3, "disagree": 0}, "on_each_pair's_order": {"agree": 2, "disagree": 1}}, "rev-vdW-DF2 against r²SCAN+rVV10": {"on_each_member's_sign": {"agree": 3, "disagree": 0}, "on_each_pair's_order": {"agree": 2, "disagree": 1}, "mean_difference": -0.367, "mean_absolute_difference_as_percent_of_the_mean_size": 7.0, "mean_absolute_difference_in_changes_between_members_as_percent_of_their_mean_size": 75.8}, "RPBE against r²SCAN+rVV10": {"on_each_member's_sign": {"agree": 3, "disagree": 0}, "on_each_pair's_order": {"agree": 2, "disagree": 1}, "mean_difference": -1.93, "mean_absolute_difference_as_percent_of_the_mean_size": 36.6, "mean_absolute_difference_in_changes_between_members_as_percent_of_their_mean_size": 153.0}}}, {"quantity": "the reaction energy, to the product in the gas, in eV", "methods_and_checks": ["Plane-wave PAW DFT on slabs in the DFT code, with no zero-point terms. A learned potential proposed the structures, r²SCAN+rVV10 converged them, and any other method is a single point on those. This sort of step hasn't been checked against measurements. In a related check of 14 measured bonds of H, O, Cl and I atoms to metals, r²SCAN+rVV10 overbound by a mean 12% (28% in the four with a halogen), where RPBE erred by 5%. RPBE has no dispersion term, so can put a state that dispersion binds, as it does a large adsorbed molecule, far too high. The methods' agreement is therefore also counted without it."], "members": [{"member": "1", "note": "Its own record lists a doubt.", "r²SCAN+rVV10": 4.63, "rev-vdW-DF2": 4.53, "RPBE": 3.17}, {"member": "2", "note": "Its own record lists a doubt. It counts from a form of the surface 0.13 eV below the prepared one.", "r²SCAN+rVV10": 4.8, "rev-vdW-DF2": 4.33, "RPBE": 2.67}, {"member": "3", "note": "Its own record lists a doubt. One of its adsorbed product's ligands still sits in a hollow of the terrace.", "r²SCAN+rVV10": 6.04, "rev-vdW-DF2": 5.36, "RPBE": 3.67}], "agreement": {"margin": 0.03, "all methods but RPBE": {"on_each_member's_sign": {"agree": 3, "disagree": 0}, "on_each_pair's_order": {"agree": 2, "disagree": 1}}, "all methods": {"on_each_member's_sign": {"agree": 3, "disagree": 0}, "on_each_pair's_order": {"agree": 2, "disagree": 1}}, "rev-vdW-DF2 against r²SCAN+rVV10": {"on_each_member's_sign": {"agree": 3, "disagree": 0}, "on_each_pair's_order": {"agree": 2, "disagree": 1}, "mean_difference": -0.417, "mean_absolute_difference_as_percent_of_the_mean_size": 8.1, "mean_absolute_difference_in_changes_between_members_as_percent_of_their_mean_size": 41.1}, "RPBE against r²SCAN+rVV10": {"on_each_member's_sign": {"agree": 3, "disagree": 0}, "on_each_pair's_order": {"agree": 2, "disagree": 1}, "mean_difference": -1.99, "mean_absolute_difference_as_percent_of_the_mean_size": 38.5, "mean_absolute_difference_in_changes_between_members_as_percent_of_their_mean_size": 64.5}}}]}